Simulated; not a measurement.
{"molecule": "PdI2", "what": "The cross section and rate for the ionisation of palladium diiodide by electrons, with its polarisability, in the gas", "formula": "I2Pd", "about": "Each species is calculated as one molecule in vacuum, in its lowest form found. Molecules are chosen to fill series, and some have never been made.", "series": ["The ions of MI2, in the gas", "The ions of PdX2, in the gas"], "method": {"structure": "The lowest form found of the neutral, a singlet, from starts that the learned potential OrbMol-v2 proposed. It was relaxed in ωB97X-D3(BJ), in PySCF.", "cross_section": "The binary-encounter-Bethe (BEB) model of Kim and Rudd (Phys. Rev. A 50, 3954), a formula with no fitted constant, on the binding and kinetic energies of Hartree–Fock orbitals from PySCF 2.15.1. Those are in def2-TZVP. The level with the largest share (69%) of the orbital that ωB97X-D3(BJ)'s ion lacks is moved to ωB97M-V's vertical ionisation energy, as is any that lies above that, and the others keep Hartree–Fock's energies, which are often too deep. The rates depend strongly on those levels, so they're rougher than the peak. It's the total over all the ions that a collision gives, but leaves out excitation followed by autoionisation. Orbitals of like energies are listed together. Atoms beyond Ne have that basis uncontracted, and SBKJC core potentials, after Huo and Kim (Chem. Phys. Lett. 319, 576). Ionisation from those cores is left out.", "on_G₀W₀'s_levels": "The same sum, on ωB97X-D3(BJ)'s orbitals in that basis, with their binding energies from PySCF's G₀W₀ (density-fitted, by analytic continuation), and with no level moved. Each estimates a band of the photoelectron spectrum, without spin–orbit coupling, though beyond about 20 eV a real band often breaks up into satellites. Levels that DFT puts deeper than 40 eV only keep DFT's energies, and are marked so. A level's make-up is Löwdin's, in the free atoms' orbitals.", "dipole_and_polarisability": "ωB97M-V without its VV10 term, in PySCF, with all electrons in x2c-TZVPPall and diffuse functions. The polarisability is the electronic part alone, from the dipole in small static fields."}, "checks_against_measurements": ["On 1 measured peak cross section of a transition metal's compound, BEB on Hartree–Fock's levels is off by 0.30 Å² (2.0%), but that is too few to judge. BEB on G₀W₀'s levels is off by 9.7%.", "The rates, and the cross sections away from the peak, aren't checked.", "On 23 measured first photoelectron bands of transition metals' compounds (mostly closed shells), G₀W₀ is off by a mean of 0.25 eV (2.6%) and at most 0.7 eV, which passes the limit of 5% that was set beforehand. Their deeper levels aren't checked.", "On 16 measured polarisabilities (of hydrides, halides, three metallocenes and OsO4), ωB97M-V is off by a mean of 0.31 Å³ (3.6%), which passes the limit of 6% that was set beforehand, as do its trends. It had no case like this one, so this counts as unchecked."], "vertical_ionisation_energy_eV": {"ωB97M-V": 8.91, "PBE0-D3(BJ)": 8.68, "r²SCAN-D4": 8.49, "B2GP-PLYP-D3(BJ)": 8.84, "CCSD(T)": 8.76}, "Hartree–Fock_orbitals_[binding_eV,kinetic_eV,electrons]": [[9.2, 19.3, 2], [9.5, 20.3, 2, "moved to the ionisation energy"], [10.3, 21.9, 2], [10.5, 24.1, 2], [10.9, 29.7, 2], [12.7, 43.1, 2], [13.7, 67.5, 2], [13.9, 75.3, 4], [15.1, 70.8, 2], [23.6, 12.7, 2], [24.5, 10.6, 2], [70.2, 70.3, 6], [109.5, 44.6, 2]], "BEB_cross_section_Å²": {"10 eV": 0.427, "12 eV": 1.92, "15 eV": 4.46, "20 eV": 8.12, "30 eV": 12.3, "50 eV": 15.1, "70 eV": 15.2, "100 eV": 14.3, "200 eV": 11.0, "500 eV": 6.34, "1000 eV": 3.82}, "its_peak": {"eV": 62, "Å²": 15.3}, "BEB_rate_coefficient_for_Maxwellian_electrons_m³_per_s": {"kT = 2 eV": {"value": 8.8e-16, "with_the_methods'_highest_and_lowest_ionisation_energies": [8.8e-16, 9.8e-16]}, "kT = 3 eV": {"value": 5.9e-15, "with_the_methods'_highest_and_lowest_ionisation_energies": [5.9e-15, 6.3e-15]}, "kT = 5 eV": {"value": 3.1e-14, "with_the_methods'_highest_and_lowest_ionisation_energies": [3.1e-14, 3.3e-14]}, "kT = 10 eV": {"value": 1.3e-13, "with_the_methods'_highest_and_lowest_ionisation_energies": [1.3e-13, 1.4e-13]}}, "on_G₀W₀'s_levels": {"G₀W₀_levels_[binding_eV,kinetic_eV,electrons,make-up]": [[8.9, 30.2, 2, "82% I 5p"], [9.1, 20.0, 2, "91% I 5p"], [9.5, 39.2, 4, "66% I 5p, 32% Pd 4d"], [9.8, 55.1, 2, "57% Pd 4d, 39% I 5p"], [11.0, 65.5, 2, "82% Pd 4d"], [11.4, 55.9, 2, "70% Pd 4d, 30% I 5p"], [11.8, 42.4, 2, "51% I 5p, 44% Pd 4d"], [12.0, 47.3, 2, "54% Pd 4d, 42% I 5p"], [12.3, 50.4, 2, "63% Pd 4d, 35% I 5p"], [20.6, 12.9, 2, "94% I 5s"], [21.4, 10.7, 2, "88% I 5s"], [61.1, 70.7, 6, "100% Pd 4p", "DFT's"], [96.4, 45.3, 2, "99% Pd 4s", "DFT's"]], "BEB_cross_section_Å²": {"10 eV": 0.559, "12 eV": 2.23, "15 eV": 5.28, "20 eV": 9.15, "30 eV": 13.8, "50 eV": 16.9, "70 eV": 17.1, "100 eV": 16.2, "200 eV": 12.5, "500 eV": 7.21, "1000 eV": 4.33}, "its_peak": {"eV": 63, "Å²": 17.2}, "BEB_rate_coefficient_for_Maxwellian_electrons_m³_per_s": {"kT = 2 eV": 1e-15, "kT = 3 eV": 6.9e-15, "kT = 5 eV": 3.6e-14, "kT = 10 eV": 1.5e-13}, "agreement": "Its first level, at 8.92 eV, is 3% below ωB97M-V's vertical ionisation energy without its spin–orbit shift. Its peak is 12% above that on Hartree–Fock's levels, and its rate at kT = 3 eV is 17% above theirs."}, "in_ωB97M-V": {"dipole_moment_D": 2.46, "mean_polarisability_Å³": 15.4}, "atoms_in_ωB97X-D3(BJ)_Å": "Pd 0.000 0.000 0.000; I -2.147 -1.154 0.229; I 0.620 -1.879 -1.442", "run_times": ["ωB97X-D3(BJ) relaxations of a neutral species, with its vibrations, and its single points in four functionals and with spin–orbit coupling, and its ions at that structure, its Hartree–Fock orbitals and its dipole in small fields, in PySCF (3 atoms): 598 s on 4 vCPUs (AMD EPYC).", "ωB97X-D3(BJ) single points of a neutral and its cation, with the neutral's Hartree–Fock orbitals and G0W0 levels, in PySCF (3 atoms): 65 s on 4 vCPUs (AMD EPYC)."]}